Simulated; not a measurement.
{"formula": "Ta3V3Pt2", "space_group": "R32", "property": "magnetic ground state among collinear orders", "method": {"name": "r²SCAN", "program": "dft", "known_error": "On metals of V to Ni other than oxides and halides in our tests, it told rightly whether a magnet has a net moment or is an antiferromagnet in 82 of 96, made strong magnets' net moments 14% too large on average, and gave moments to 13 of 22 that have no magnetic order. Its competing phases and elements may have used any of our builds. Put on one zero, their energies agreed within 0.13 meV per atom in nine of ten, but about one magnetic run in fifty ended in another state."}, "notes": ["The moments are spins alone, and a site's is that within a sphere whose radius is about 0.4 of its atom's shortest bond.", "The values with spin–orbit coupling rest on a further run, with no atom moved and the spins started along c. All the others leave it out.", "The polarisation is averaged over about 0.1 eV.", "Moments that are too large can reverse the polarisation's sign, as they do in iron.", "In our tests r²SCAN made most magnetic metals' net moments too large, a few by over half. A weak moment can be several times too large, and even a large one may not be real."], "caution": "Some of these results are doubtful; see the notes after them.", "values": {"magnetic_order": "ferrimagnetic", "kind_of_order_is_decided_in_this_method": true, "net_moment_μB_per_formula_unit": 0.73, "magnetisation_T": 0.068, "site_moments_μB": {"Ta": [0.07, -0.07], "V": [0.76, -0.83]}, "spin_polarisation_at_fermi_level_percent": 31, "with_spin_orbit": {"sizes_of_spin_moments_μB": {"V": {"from": 0.71, "to": 0.84}}, "net_spin_moment_μB_per_formula_unit": 0.62}, "without_it_on_the_same_k_points": {"sizes_of_spin_moments_μB": {"V": {"from": 0.74, "to": 0.87}}, "net_spin_moment_μB_per_formula_unit": 0.64}, "list_of_orders": [{"order": "the ground state's order (spins opposed in 2/3 of the V–V pairs at 2.96 Å, 2/3 at 3.10 Å and 2/3 at 4.65 Å)", "energy_meV_per_magnetic_atom": -10.9}, {"order": "parallel spins", "energy_meV_per_magnetic_atom": 0}, {"order": "spins opposed in 2/3 of the V–V pairs at 2.96 Å, all at 3.10 Å and 1/3 at 4.65 Å", "energy_meV_per_magnetic_atom": 5.7}, {"order": "spins opposed in 2/3 of the V–V pairs at 2.96 Å, 1/3 at 3.10 Å and 2/3 at 4.65 Å", "energy_meV_per_magnetic_atom": 7.8}]}, "structure": {"cell": {"a": 7.043, "c": 8.716}, "sites": [["Ta", "9d", 0.2569, 0, 0], ["V", "9e", 0.7583, 0, 0.5], ["Pt", "6c", 0, 0, 0.247]], "relaxed_in": "r²SCAN", "starting_structure": "a calculated one from the Open Quantum Materials Database"}, "ground_state": {"method": "r²SCAN", "program": "dft", "energy_above_hull_meV_per_atom": 6}, "notes_on_the_results": {"notes": ["By their coarse meshes of k-points, the list's energies can be several meV off.", "Spins are opposed in 2/3 of the V–V pairs at 2.95 Å and in 2/3 at 3.11 Å.", "This is the lowest state found from ten collinear starts. The list's distances and energies, per V, are from rougher runs with fewer k-points, on the structure relaxed from parallel spins. With the two compared states relaxed and with the full k-points, this state lies 11.9 meV per V below parallel spins. The list leaves out further states, from +9.8 up.", "By our own fit to the orders' energies, the couplings compete. So a non-collinear order, which this search leaves out, is likely to be lower."]}}